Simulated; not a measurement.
{"formula": "Ag2CuAlTe4", "space_group": "I-4", "property": "Bader charges", "method": {"name": "r²SCAN+rVV10, with Bader's analysis of the density", "program": "our DFT code", "known_error": "In our tests on over 100 crystals, our DFT code's and VASP's mean charges of an element differed by 0.01 e in the median, and by about 0.3 e at most, in perchlorates, where our DFT code's match a calculation with all the electrons."}, "notes": ["A Bader charge is not an oxidation state: in a salt it's usually smaller, and in an alloy it also counts how the atoms share the space.", "Our own script averages the atoms' charges, and gives any maximum of the density on a bond between two like atoms of a non-metal or metalloid to those atoms.", "Electrons between the atoms, as in an electride, count as an atom's unless the density has a maximum there.", "The values leave out spin–orbit coupling."], "caution": "The crystal's structure or ground state is in some doubt; see the notes after the results.", "structure": {"cell": {"a": 6.19, "c": 12.008}, "sites": [["Ag", "2a", 0, 0, 0], ["Ag", "2c", 0, 0.5, 0.25], ["Cu", "2b", 0, 0, 0.5], ["Al", "2d", 0, 0.5, 0.75], ["Te", "8g", 0.2284, 0.2438, 0.622]], "relaxed_in": "r²SCAN+rVV10", "starting_structure": "a calculated one from the Alexandria database"}, "values": {"mean_charges_e": {"Ag": 0.13, "Cu": 0.24, "Al": 1.95, "Te": -0.61}, "mean_basin_volumes_Å3": {"Ag": 24.2, "Cu": 16.5, "Al": 8.8, "Te": 39.1}}, "ground_state": {"method": "r²SCAN+rVV10", "program": "our DFT code", "energy_above_hull_meV_per_atom": 63, "magnetic_order": "none"}, "notes_on_the_results": {"notes": ["The remaining notes are on the crystal's structure and ground state.", "Spin–orbit coupling takes the ground state's density of states at the Fermi level from 0.77 to 0.61 per eV per atom. So large a change may come from a sharp peak, and is then unreliable."]}, "run_times": {"this_property": ["Our DFT code, r²SCAN+rVV10 single point with Bader charges (8 atoms, 432 k-points): 21 s on 16 vCPUs (AMD EPYC)."]}}